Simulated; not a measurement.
{"formula": "PtAgAu6", "space_group": "P4/mmm", "property": "orbital make-up of the electronic states", "method": {"name": "r²SCAN, with Löwdin's projections of the states", "program": "our DFT code", "known_error": "In our tests on 61 crystals, our DFT code and VASP agreed within 0.05 eV on a centre and 1 point on a share nine times in ten, but another choice of orbitals often changes a share by 10 to 60% of itself, and typically moves a centre by 0.1 eV, or by 0.3 for an early metal's d and 0.7 for a metal's p."}, "notes": ["Our DFT code projects the states on free atoms' orbitals, made orthogonal by Löwdin's method, and our own script averages over energy, so counts and shares are approximate.", "A shell's centre is the mean energy of the middle 80% of its filled states, over all its element's atoms, and its marks are the means around their 10% and 90% points. Its count includes its share of the bonds, so a formally empty shell has one too.", "Energies are from the Fermi level, and states are counted down to −12 eV. A shell may have gaps between its marks, so its centre is a mean and needn't be a level. Weight in a distant band can pull a mark far out, and the centre too.", "Densities of states are of both spins, and are converged to about 5%, except beside narrow peaks and in dips. Those at the Fermi level are averaged over about 0.1 eV, so beside a steep edge they take in its tail.", "These states are calculated without spin–orbit coupling, which would split Au 5d and Pt 5d."], "caution": "Some of these results are doubtful; see the notes after them.", "values": {"filled_shells": {"Pt 5d": {"electrons_per_atom": 9.2, "centre_eV": -2.32, "lower_mark_eV": -5.4, "upper_mark_eV": -0.9}, "Ag 4d": {"electrons_per_atom": 9.9, "centre_eV": -4.51, "lower_mark_eV": -6.2, "upper_mark_eV": -2.7}, "Au 5d": {"electrons_per_atom": 9.8, "centre_eV": -4.17, "lower_mark_eV": -6.2, "upper_mark_eV": -2.0}}, "states_at_the_fermi_level_per_eV_per_atom": 0.26, "mean_states_per_eV_per_atom_in_ranges_from_the_fermi_level": {"−1.5 to 0 eV": 0.73, "−0.3 to 0 eV": 0.35, "0 to 0.3 eV": 0.22, "0 to 1.5 eV": 0.25}, "shares_at_the_fermi_level_percent": {"Au 5d": 29, "Pt 5d": 12, "Ag 4d": 1, "the rest": 58}, "states_at_the_fermi_level_per_eV_per_atom_of_its_element": {"Pt 5d": 0.24, "Ag 4d": 0.024, "Au 5d": 0.1}}, "structure": {"cell": {"a": 5.758, "c": 4.142}, "sites": [["Pt", "1a", 0, 0, 0], ["Ag", "1c", 0.5, 0.5, 0], ["Au", "2f", 0, 0.5, 0], ["Au", "4k", 0.2486, 0.2486, 0.5]], "relaxed_in": "r²SCAN", "starting_structure": "a calculated one from the Alexandria database"}, "ground_state": {"method": "r²SCAN", "program": "our DFT code", "energy_above_hull_meV_per_atom": 10, "magnetic_order": "none"}, "notes_on_the_results": {"notes": ["Within 1.5 eV of the Fermi level the density of states, per eV and atom and averaged over about 0.1 eV, is highest (1.75) at −1.30 eV. It stays above half of that from −1.48 to −0.98 eV. Within 1.5 eV of the Fermi level it is lowest (0.21) at +0.20 eV.", "The rest of the states lies in shells that aren't named, such as most elements' outer s, or in no orbital, as between the atoms. At the Fermi level it is so large that the named shells are a poor description. Most metals' empty p shells aren't projected on, so their neighbours' counts and shares take in part of that weight."]}, "run_times": {"this_property": ["Our DFT code, r²SCAN single point with density of states (8 atoms, 324 k-points, 2,304-point k-mesh for the density of states): 17 s on 16 vCPUs (AMD EPYC)."]}}